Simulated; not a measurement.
{"formula": "SrCO3", "space_group": "Pnma", "property": "relaxed structure and ground state", "method": {"name": "PBE", "program": "VASP 6.6.1", "in_general": "The crystal is relaxed with density functional theory in VASP, a plane-wave PAW code, using PBE, a GGA functional, with spin. DFT starts from a learned potential's guess (PET-MAD or PET-OMat) where that lies near the starting structure, and from the starting structure too where the guess goes far. A few collinear magnetic orders are tried wherever a moment survives, and the relaxation keeps the starting symmetry unless such an order lowers it. All this is at 0 K, for perfectly ordered crystals, without zero-point energy, spin–orbit coupling, a Hubbard U or long-range dispersion forces. VASP gives the energies, forces and stresses, and our own optimiser moves the atoms and the cell, with the stress corrected for the finite cutoff."}, "values": {"volume_Å3_per_atom": 13.43, "density_g_per_cm3": 3.65, "formation_energy_eV_per_atom": -2.287, "band_gap_eV": 4.49, "least_direct_gap_eV": 4.5, "magnetic_order": "none"}, "structure": {"cell": {"a": 6.148, "b": 5.154, "c": 8.48}, "sites": [["Sr", "4c", 0.2438, 0.25, 0.0838], ["C", "4c", 0.0827, 0.25, 0.7413], ["O", "4c", 0.0916, 0.25, 0.5888], ["O", "8d", 0.0838, 0.0321, 0.8182]], "relaxed_in": "PBE", "starting_structure": "a measured one from the Crystallography Open Database", "before_relaxation": {"space_group": "Pnma", "cell": {"a": 6.02, "b": 5.093, "c": 8.376}, "sites": [["Sr", "4c", 0.2417, 0.25, 0.0841], ["C", "4c", 0.08, 0.25, 0.742], ["O", "4c", 0.095, 0.25, 0.587], ["O", "8d", 0.088, 0.031, 0.819]]}}, "measured": ["Measured at an unlisted temperature: a = 6.020 Å, b = 5.093 Å and c = 8.376 Å (Pannhorst and Löhn, Zeitschrift für Kristallographie 131, 455, 1970; COD 9008198). The relaxed volume is 4.6% larger. In the measured cell, the relaxed fractional coordinates put every atom within 0.03 Å of its measured place."], "notes_on_the_results": {"notes": ["Relaxed SrCO₃: space group Pnma, 20 atoms in the primitive cell, 13.43 Å³ per atom, 3.65 g/cm³", "Neighbours: Sr has 9 O at 2.59 to 2.77 Å. C has 3 O (1 at 1.29 and 2 at 1.30 Å). O1 has 1 C at 1.29 Å and 3 Sr (1 at 2.59 and 2 at 2.77 Å). O2 has 1 C at 1.30 Å and 3 Sr (1 at 2.62, 1 at 2.68 and 1 at 2.70 Å). The shortest Sr–C distance is 3.07 Å.", "Formation energy: −2.287 eV per atom, from fcc Sr (space group Fm-3m), graphite (space group P6_3/mmc) and O₂ molecules.", "Magnetism: no moments survive from a start with parallel spins.", "Band gap (PBE): 4.49 eV, indirect, from the zone-boundary point k = (0.5, 0, 0) to Γ. The least direct gap is 4.50 eV, at Γ. Here k is in the reciprocal axes of the conventional cell."]}, "run_times": {"this_calculation": ["VASP, PBE single point, 2 runs (20 atoms): 79 s (24 k-points, spin-polarised, light settings) and 99 s (72 k-points) on 32 vCPUs (AMD EPYC).", "The learned potential PET-OMat, finite-difference Hessian to precondition DFT's relaxation (20 atoms): 14 s on 4 vCPUs (Intel Xeon).", "VASP, PBE relaxation (20 atoms, 24 k-points, 3 steps): 3.7 min on 32 vCPUs (AMD EPYC).", "VASP, PBE single point with band energies (20 atoms, 36 k-points, bands at 87 k-points): 2.9 min on 32 vCPUs (AMD EPYC).", "Together these used 5.1 vCPU-hours."]}}